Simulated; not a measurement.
{"formula": "Hf2AlGe3", "space_group": "Amm2", "property": "surface energy and work function", "of": {"face": "(1 0 2)", "terminations": ["Ge, with Al at 0.43 Å beneath it as cut", "Ge, with Ge at 0.42 Å and Hf at 1.10 Å beneath it as cut"]}, "method": {"name": "r²SCAN on a slab", "program": "dft", "known_error": "In our r²SCAN tests, work functions were 0.2 eV too low on average and up to 0.7 (37 faces of 16 crystals), and five elements' mean surface energies within 21% of measurement; compounds' are untested."}, "notes": ["The surface stress is rough: in our test on one face of a metal, it went from 0.8 to 1.9 N/m with the mesh and the thickness.", "The slab's two sides differ, so its energy and stress are their means, and any pair of numbers is in the order of the terminations.", "The slab is bare and stoichiometric. A learned potential (PET-OMat) chose its cut and starting positions, from which r²SCAN relaxed it, with its middle held. A reconstruction may have been missed, and no other thickness was tried.", "The values leave out spin–orbit coupling."], "structure": {"cell": {"a": 3.765, "b": 3.797, "c": 14.806}, "sites": [["Hf", "2a", 0, 0, 0], ["Hf", "2b", 0.5, 0, 0.201], ["Al", "2a", 0, 0, 0.3501], ["Ge", "2a", 0, 0, 0.664], ["Ge", "2b", 0.5, 0, 0.5356], ["Ge", "2b", 0.5, 0, 0.8512]], "relaxed_in": "r²SCAN", "starting_structure": "a calculated one, made by putting other elements into a structure from the Materials Project or the Crystallography Open Database and relaxing it with the learned potential PET-OMat", "slab": {"atoms": 30, "thickness_A": 16.8, "surface_cell": {"a": 3.8, "b": 8.52, "gamma": 77.1}}}, "values": {"mean_surface_energy_J_per_m2": 1.48, "work_function_eV": [4.51, 4.66], "mean_tensile_surface_stress_averaged_over_directions_N_per_m": 2.0, "outer_atoms_move_out_from_slab_middle_A": [{"Ge": -0.09}, {"Ge": -0.05}]}, "ground_state": {"method": "r²SCAN", "program": "dft", "energy_above_hull_meV_per_atom": 0, "magnetic_order": "none"}, "notes_on_the_results": {"notes": ["The cut breaks 15.9 Hf–Ge (2.73 to 2.90 Å), 6.3 Al–Ge (2.67 Å), 3.2 Ge–Ge (2.68 Å), 3.2 Hf–Al (2.90 Å) and 3.2 Hf–Hf (3.52 Å) bonds per nm², for the two new faces together.", "Another cut of this face gives 1.46 J/m², as the mean of its two sides."]}, "run_times": {"this_property": ["The learned potential PET-OMat, first guess at the structure, which DFT may not use (6 atoms): 8 s on 4 vCPUs (Intel Xeon).", "The learned potential PET-OMat, screening and relaxations of candidate slabs, 3 runs (at most 112 atoms): from 64 s (1 face) to 2.6 min (13 faces) on 16 vCPUs (AMD EPYC), summing to 4.8 min.", "r²SCAN relaxation in a fixed cell (12 atoms, 100 k-points, cell with vacuum, 4 steps): 60 s on 4 vCPUs (Intel Xeon 6975P-C).", "r²SCAN relaxation in a fixed cell, 4 runs (cell with vacuum): from 63 s (24 atoms, 50 k-points, 5 steps) to 11 min (60 atoms, 25 k-points, 9 steps) on 16 vCPUs (Intel Xeon), summing to 16 min.", "r²SCAN single point, 5 runs: from 56 s (6 atoms, 2,100 k-points) to 4.3 min (48 atoms, 60 k-points, cell with vacuum) on 4 vCPUs, summing to 11 min.", "r²SCAN single point, 5 runs: from 41 s (6 atoms, 2,160 k-points) to 8.1 min (60 atoms, 56 k-points, cell with vacuum) on 16 vCPUs (Intel Xeon), summing to 15 min.", "Together these used 10 vCPU-hours.", "These runs were for 5 cuts of its faces together."]}}